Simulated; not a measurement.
{"formula": "RbCa2Ta3O10", "space_group": "P4/mmm", "property": "Seebeck coefficient against doping and temperature", "of": {"carriers": "holes"}, "method": {"name": "Boltzmann equation at a constant relaxation time, on HSE06's bands with spin–orbit coupling, as our own script fitted them to its levels and r²SCAN's", "program": "The DFT code and BoltzTraP2 26.3.1", "known_error": "In our only tests with gaps over 1 eV in r²SCAN, on three oxides and TiCoSb, whose gaps reach 2.2 eV, it fell short of all 14 measured coefficients, typically by a third. Our checks add no k-points between the lines that a note describes, so a value can occasionally be off by several times what they show, above all where many bands cross near an edge, as in a supercell."}, "notes": ["Each mass is that of one parabolic band with as many holes and the same conductivity or Seebeck coefficient.", "While one sign of carrier conducts, the coefficient depends on how the relaxation time changes with energy, and not on its length. The second set of values has scattering in proportion to the density of states, which in doped crystals missed measurements by more, nearly always falling short, and sometimes had the wrong sign.", "Doping only moves the Fermi level in the static crystal's bands, which is crude at 10²¹ per cm³. Phonon drag and polarons are left out, and whether the crystal can be so doped or so heated isn't calculated.", "The remaining notes are on the crystal's structure and ground state.", "The gap in r²SCAN is typically 20 to 30% too narrow, by our tests."], "caution": "Some of these results are doubtful; see the notes after them.", "values": {"net_doping_per_cm3": [1e+18, 1e+19, 1e+20, 1e+21], "seebeck_coefficient_microvolt_per_K": {"300 K": [752, 554, 355, 151], "600 K": [789, 591, 392, 188], "900 K": [811, 613, 414, 212]}, "seebeck_coefficient_with_scattering_by_density_of_states_microvolt_per_K": {"300 K": [777, 578, 382, 190], "600 K": [828, 629, 430, 226], "900 K": [834, 636, 436, 230]}, "seebeck_coefficient_by_axis_microvolt_per_K": {"a": {"300 K": [753, 554, 356, 152], "600 K": [789, 591, 392, 188], "900 K": [808, 609, 410, 207]}, "c": {"300 K": [707, 508, 308, 88], "600 K": [786, 588, 391, 218], "900 K": [979, 781, 585, 413]}}, "conductivity_over_relaxation_time_1e18_per_ohm_m_s": {"300 K": [0.0087, 0.087, 0.87, 8.8], "600 K": [0.0087, 0.087, 0.87, 8.7], "900 K": [0.0086, 0.086, 0.86, 8.6]}, "conductivity_over_relaxation_time_by_axis_1e18_per_ohm_m_s": {"a": {"300 K": [0.013, 0.13, 1.3, 13], "600 K": [0.013, 0.13, 1.3, 13], "900 K": [0.013, 0.13, 1.3, 13]}, "c": {"300 K": [0.00051, 0.0051, 0.05, 0.42], "600 K": [0.00036, 0.0036, 0.035, 0.3], "900 K": [0.00053, 0.0053, 0.053, 0.58]}}, "fermi_level_below_the_valence_band_top_eV": {"300 K": [-0.16, -0.1, -0.04, 0.03], "600 K": [-0.37, -0.25, -0.13, 0.01], "900 K": [-0.59, -0.41, -0.23, -0.03]}, "conductivity_mass_in_electron_masses": {"300 K": [3.3, 3.3, 3.2, 3.2], "600 K": [3.2, 3.2, 3.2, 3.2], "900 K": [3.3, 3.3, 3.3, 3.3]}, "seebeck_mass_in_electron_masses": {"300 K": [7.4, 7.4, 7.3, 6.2], "600 K": [4.9, 4.9, 4.9, 4.3], "900 K": [3.9, 3.9, 3.9, 3.6]}, "highest_power_factor_over_relaxation_time_1e10_W_per_m_K2_s": {"300 K": 21, "600 K": 31, "900 K": 39}, "doping_at_that_power_factor_per_cm3": {"300 K": 7e+20, "600 K": 1e+21, "900 K": 1e+21}, "seebeck_coefficient_at_that_power_factor_microvolt_per_K": {"300 K": 179, "600 K": 188, "900 K": 212}, "gap_of_these_bands_eV": 3.67}, "structure": {"cell": {"a": 3.902, "c": 15.117}, "sites": [["Rb", "1a", 0, 0, 0], ["Ca", "2g", 0, 0, 0.3501], ["Ta", "1d", 0.5, 0.5, 0.5], ["Ta", "2h", 0.5, 0.5, 0.219], ["O", "2e", 0, 0.5, 0.5], ["O", "2h", 0.5, 0.5, 0.1014], ["O", "2h", 0.5, 0.5, 0.371], ["O", "4i", 0, 0.5, 0.2472]], "relaxed_in": "r²SCAN", "starting_structure": "a measured one from the Crystallography Open Database"}, "ground_state": {"method": "r²SCAN", "program": "dft", "energy_above_hull_meV_per_atom": 38, "magnetic_order": "none"}, "notes_on_the_results": {"notes": ["The bands are r²SCAN's, corrected by a fit to HSE06's own levels at 36 k-points. Near the edges the fit misses a point that is left out of it by about 3 meV, on average.", "The bands have a gap of 3.67 eV, against a gap of 2.71 eV in r²SCAN with spin–orbit coupling.", "The sums count the calculated bands' states within 1.2 eV of the band edges, with BoltzTraP2's limit on the Fermi function's argument (fd._FD_XMAX) set to 60. For the second set, our script finds the mean squared velocity at each energy in bins of 0.005 meV, on up to eight randomly shifted k-meshes.", "BoltzTraP2 interpolated the bands from 504 k-points that symmetry leaves distinct, and misses further points near the edges by about 1 meV. The crystal's lattice planes lie up to 15.1 Å apart, so each k-point near a band edge was put on a line of 16 across the zone, at right angles to those planes. As a check, the sums were repeated with lines of half as many, and with a Fourier series that is smoother from one line to the next, each time with other random shifts. That changes the given tables of Seebeck coefficients and conductivities by 4% or less, with a coefficient's size taken as at least 86 μV/K and at most 500.", "The values without an axis are for grains of all orientations side by side. It can conduct under 5% as well along c as it does at best, so the coefficient there is of little use.", "The highest power factor is sought among the dopings of 10¹⁷ to 10²¹ per cm³ that give the coefficient the carriers' own sign, and leave the Fermi level within 0.5 eV of the gap. At 600 and 900 K it is still rising at one of those limits."]}, "run_times": {"this_property": ["r²SCAN+SOC single point with band energies, 6 runs (16 atoms, 36 k-points): from 9 s (bands at 6 k-points) to 24 s (bands at 61 k-points) on 16 vCPUs, summing to 1.7 min.", "Gaussian-process model of a hybrid's correction to the bands, 3 runs: 1 to 3 s each on 4 vCPUs (Intel Xeon), summing to 6 s.", "HSE06+SOC single point with band energies, 2 runs (16 atoms, 18 k-points, light settings): 63 s (bands at 12 k-points) and 91 s (bands at 18 k-points) on 16 vCPUs (AMD EPYC).", "r²SCAN+SOC single point with band energies, 4 runs (16 atoms, 36 k-points): from 68 s (bands at 90 k-points) to 1.8 min (bands at 91 k-points) on 16 vCPUs (Intel Xeon), summing to 5.8 min.", "BoltzTraP2, band interpolation and Boltzmann transport, 3 runs (16 atoms, 13 bands): from 23 s (276 irreducible k-points) to 41 s (504 irreducible k-points) on 4 vCPUs (AMD EPYC), summing to 1.7 min.", "Together these used 2.8 vCPU-hours."]}}